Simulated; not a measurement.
{"formula": "Sc2TiRh5B2", "space_group": "P4/mbm", "property": "orbital make-up of the electronic states", "method": {"name": "r²SCAN, with Löwdin's projections of the states", "program": "our DFT code", "known_error": "In our tests on 61 crystals, our DFT code and VASP agreed within 0.05 eV on a centre and 1 point on a share nine times in ten, but another choice of orbitals often changes a share by 10 to 60% of itself, and typically moves a centre by 0.1 eV, or by 0.3 for an early metal's d and 0.7 for a metal's p."}, "notes": ["Our DFT code projects the states on free atoms' orbitals, made orthogonal by Löwdin's method, and our own script averages over energy, so counts and shares are approximate.", "A shell's centre is the mean energy of the middle 80% of its filled states, over all its element's atoms, and its marks are the means around their 10% and 90% points. Its count includes its share of the bonds, so a formally empty shell has one too.", "Energies are from the Fermi level, and states are counted down to −12 eV, or −17 for Sc 3d, Ti 3d and B 2p. A shell may have gaps between its marks, so its centre is a mean and needn't be a level. Weight in a distant band can pull a mark far out, and the centre too.", "Densities of states are of both spins, and are converged to about 5%, except beside narrow peaks and in dips. Those at the Fermi level are averaged over about 0.1 eV, so beside a steep edge they take in its tail.", "The rest of the states lies in shells that aren't named, such as most elements' outer s, or in no orbital, as between the atoms. Most metals' empty p shells aren't projected on, so their neighbours' counts and shares take in part of that weight.", "The d shell of Sc is wide enough to take in part of the neighbours' states, so its weight in the filled states and at the Fermi level can be too high."], "structure": {"cell": {"a": 9.279, "c": 3.109}, "sites": [["Sc", "4g", 0.1743, 0.6743, 0], ["Ti", "2a", 0, 0, 0], ["Rh", "2c", 0, 0.5, 0.5], ["Rh", "8j", 0.0712, 0.2175, 0.5], ["B", "4g", 0.3773, 0.8773, 0]], "relaxed_in": "r²SCAN", "starting_structure": "a calculated one from the Materials Cloud three-dimensional crystals database, as copied in the data set Massive Atomic Diversity"}, "values": {"filled_shells": {"Sc 3d": {"electrons_per_atom": 1.7, "centre_eV": -2.95, "lower_mark_eV": -5.8, "upper_mark_eV": -0.8}, "Ti 3d": {"electrons_per_atom": 2.7, "centre_eV": -2.77, "lower_mark_eV": -4.8, "upper_mark_eV": -0.8}, "Rh 4d": {"electrons_per_atom": 8.2, "centre_eV": -3.49, "lower_mark_eV": -5.7, "upper_mark_eV": -1.7}, "B 2p": {"electrons_per_atom": 2.5, "centre_eV": -4.65, "lower_mark_eV": -6.5, "upper_mark_eV": -1.3}}, "states_at_the_fermi_level_per_eV_per_atom": 0.21, "mean_states_per_eV_per_atom_in_ranges_from_the_fermi_level": {"−1.5 to 0 eV": 0.35, "−0.3 to 0 eV": 0.19, "0 to 0.3 eV": 0.29, "0 to 1.5 eV": 0.88}, "shares_at_the_fermi_level_percent": {"Rh 4d": 53, "Ti 3d": 14, "Sc 3d": 11, "B 2p": 10, "the rest": 13}, "states_at_the_fermi_level_per_eV_per_atom_of_its_element": {"Sc 3d": 0.12, "Ti 3d": 0.29, "Rh 4d": 0.23, "B 2p": 0.1}}, "ground_state": {"method": "r²SCAN", "program": "our DFT code", "energy_above_hull_meV_per_atom": 0, "magnetic_order": "none"}, "notes_on_the_results": {"notes": ["Within 1.5 eV of the Fermi level the density of states, per eV and atom and averaged over about 0.1 eV, is highest (1.42) at +1.35 eV. Within 1.5 eV of the Fermi level it is lowest (0.20) at −0.20 eV."]}, "run_times": {"this_property": ["Our DFT code, r²SCAN single point with density of states (20 atoms, 176 k-points, 1,029-point k-mesh for the density of states): 32 s on 16 vCPUs (AMD EPYC)."]}}